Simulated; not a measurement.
{"formula": "Co2PdSe4", "space_group": "C2/m", "property": "orbital make-up of the electronic states", "method": {"name": "r²SCAN, with Löwdin's projections of the states", "program": "our DFT code", "known_error": "In our tests on 61 crystals, our DFT code and VASP agreed within 0.05 eV on a centre and 1 point on a share nine times in ten, but another choice of orbitals often changes a share by 10 to 60% of itself, and typically moves a centre by 0.1 eV, or by 0.3 for an early metal's d and 0.7 for a metal's p."}, "notes": ["Our DFT code projects the states on free atoms' orbitals, made orthogonal by Löwdin's method, and our own script averages over energy, so counts and shares are approximate.", "A shell's centre is the mean energy of the middle 80% of its filled states, over all its element's atoms, and its marks are the means around their 10% and 90% points. Its count includes its share of the bonds, so a formally empty shell has one too.", "Energies are from the Fermi level, and states are counted down to −12 eV, or −17 for Se 4p. A shell may have gaps between its marks, so its centre is a mean and needn't be a level. Weight in a distant band can pull a mark far out, and the centre too.", "Densities of states are of both spins, and are converged to about 5%, except beside narrow peaks and in dips. Those at the Fermi level are averaged over about 0.1 eV, so beside a steep edge they take in its tail.", "The rest of the states lies in shells that aren't named, such as most elements' outer s, or in no orbital, as between the atoms. Most metals' empty p shells aren't projected on, so their neighbours' counts and shares take in part of that weight.", "These states are calculated without spin–orbit coupling, which would split Se 4p."], "caution": "The crystal's structure or ground state is in some doubt; see the notes after the results.", "structure": {"cell": {"a": 12.763, "b": 3.562, "c": 6.139, "beta": 117.26}, "sites": [["Co", "4i", 0.2594, 0, 0.2766], ["Pd", "2a", 0, 0, 0], ["Se", "4i", 0.1347, 0, 0.469], ["Se", "4i", 0.3525, 0, 0.0116]], "relaxed_in": "r²SCAN", "starting_structure": "a calculated one from the Alexandria database"}, "values": {"filled_shells": {"Co 3d": {"electrons_per_atom": 7.8, "centre_eV": -1.81, "lower_mark_eV": -4.1, "upper_mark_eV": -0.7}, "Pd 4d": {"electrons_per_atom": 9.0, "centre_eV": -3.21, "lower_mark_eV": -5.3, "upper_mark_eV": -1.3}, "Se 4p": {"electrons_per_atom": 4.4, "centre_eV": -4.04, "lower_mark_eV": -6.4, "upper_mark_eV": -1.1}}, "states_at_the_fermi_level_per_eV_per_atom": 0.51, "mean_states_per_eV_per_atom_in_ranges_from_the_fermi_level": {"−1.5 to 0 eV": 1.12, "−0.3 to 0 eV": 0.46, "0 to 0.3 eV": 0.47, "0 to 1.5 eV": 0.5}, "shares_at_the_fermi_level_percent": {"Se 4p": 42, "Co 3d": 33, "Pd 4d": 19, "the rest": 6}, "states_at_the_fermi_level_per_eV_per_atom_of_its_element": {"Co 3d": 0.58, "Pd 4d": 0.67, "Se 4p": 0.37}}, "ground_state": {"method": "r²SCAN", "program": "our DFT code", "energy_above_hull_meV_per_atom": 52, "magnetic_order": "none"}, "notes_on_the_results": {"notes": ["Within 1.5 eV of the Fermi level the density of states, per eV and atom and averaged over about 0.1 eV, is highest (1.99) at −1.35 eV. It stays above half of that from −1.73 to −0.68 eV, which reaches beyond those 1.5 eV. Within 1.5 eV of the Fermi level it is lowest (0.34) at +0.75 eV.", "The remaining notes are on the crystal's structure and ground state.", "Another structure of this formula, one from Alexandria in space group Fd-3m, lies 44 meV per atom below the crystal."]}, "run_times": {"this_property": ["Our DFT code, r²SCAN single point with density of states (7 atoms, 847 k-points, 4,332-point k-mesh for the density of states): 88 s on 16 vCPUs (Intel Xeon)."]}}